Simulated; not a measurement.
{"formula": "Hf6Zr2Fe", "space_group": "P-62m", "property": "Bader charges", "method": {"name": "r²SCAN, with Bader's analysis of the density", "program": "our DFT code", "known_error": "In our tests on over 100 crystals, our DFT code's and VASP's mean charges of an element differed by 0.01 e in the median, and by about 0.3 e at most, in perchlorates, where our DFT code's match a calculation with all the electrons."}, "notes": ["Sites are numbered by element in the order of the structure's list, and are given only where an element's atoms differ by 0.05 e or more.", "A Bader charge is not an oxidation state: in a salt it's usually smaller, and in an alloy it also counts how the atoms share the space.", "Our own script averages the atoms' charges, and gives any maximum of the density on a bond between two like atoms of a non-metal or metalloid to those atoms.", "Electrons between the atoms, as in an electride, count as an atom's unless the density has a maximum there.", "The values leave out spin–orbit coupling.", "The remaining notes are on the crystal's structure and ground state.", "r²SCAN puts the magnetic metals Cr, Fe and Co too low in energy beside many of their compounds, so one that has been made can seem unstable, most of all where that element is among its competing phases.", "r²SCAN can give a metal moments that are too large, or that the real one lacks, and can choose the wrong order."], "values": {"mean_charges_e": {"Hf": 0.52, "Zr": -0.5, "Fe": -2.15}, "charges_of_unlike_sites_e": {"Hf1": 0.85, "Hf2": 0.2}, "mean_basin_volumes_Å3": {"Hf": 20.1, "Zr": 24.8, "Fe": 21.1}}, "structure": {"cell": {"a": 8.245, "c": 3.254}, "sites": [["Hf", "3f", 0.2452, 0, 0], ["Hf", "3g", 0.62, 0, 0.5], ["Zr", "2c", "1/3", "2/3", 0], ["Fe", "1b", 0, 0, 0.5]], "relaxed_in": "r²SCAN", "starting_structure": "a calculated one from the Alexandria database"}, "ground_state": {"method": "r²SCAN", "program": "our DFT code", "energy_above_hull_meV_per_atom": 102, "magnetic_order": "antiferromagnetic"}, "run_times": {"this_property": ["Our DFT code, r²SCAN single point with Bader charges (18 atoms, 240 k-points, spin-polarised): 11 min on 16 vCPUs (Intel Xeon)."]}}